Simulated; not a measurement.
{"formula": "Hg2SO4", "space_group": "P2/c", "property": "relaxed structure and ground state", "method": {"name": "r²SCANh", "program": "dft", "in_general": "The crystal is relaxed with density functional theory in a plane-wave PAW code, using r²SCANh, a hybrid of r²SCAN with a tenth of exact exchange, with spin. DFT starts from a learned potential's guess (PET-MAD or PET-OMat) where that lies near the starting structure, and from the starting structure too where the guess goes far. A few collinear magnetic orders are tried wherever a moment survives, and the relaxation keeps the starting symmetry unless such an order lowers it. All this is at 0 K, for perfectly ordered crystals, without zero-point energy, spin–orbit coupling, a Hubbard U or long-range dispersion forces. Here r²SCAN relaxes each crystal first and searches its magnetic orders. r²SCANh then relaxes it again on a coarser k-mesh, and its energy is corrected to the usual mesh by the change that r²SCAN shows between the two. That leaves an error of about 2 meV per atom in an insulator, and up to 20 in a metal. Where both functionals give a crystal no moments and a gap of over 0.15 eV, and r²SCAN shows that the coarser mesh displaces its structure, that is corrected in the same way."}, "structure": {"cell": {"a": 6.306, "b": 4.452, "c": 8.389, "beta": 92.31}, "sites": [["Hg", "4g", 0.3083, 0.0632, 0.0247], ["S", "2e", 0, 0.4342, 0.25], ["O", "4g", 0.0048, 0.2323, 0.106], ["O", "4g", 0.1948, 0.3908, 0.761]], "relaxed_in": "r²SCANh", "starting_structure": "a measured one from the Crystallography Open Database", "before_relaxation": {"space_group": "P2/c", "cell": {"a": 6.277, "b": 4.429, "c": 8.36, "beta": 91.7}, "sites": [["Hg", "4g", 0.3068, 0.0529, 0.0203], ["S", "2e", 0, 0.4326, 0.25], ["O", "4g", 0.0038, 0.228, 0.1058], ["O", "4g", 0.1943, 0.3901, 0.7586]]}}, "values": {"volume_Å3_per_atom": 16.81, "density_g_per_cm3": 7.02, "formation_energy_eV_per_atom": -1.067, "band_gap_eV": 3.13, "least_direct_gap_eV": 3.98, "magnetic_order": "none"}, "measured": ["Measured at 295 K: a = 6.277 Å, b = 4.429 Å, c = 8.360 Å and β = 91.70° (Weil, Acta Crystallographica E, 2014; COD 2239823). The relaxed volume is 1.3% larger. In the measured cell, the relaxed fractional coordinates put every atom within 0.06 Å of its measured place."], "notes_on_the_results": {"notes": ["Relaxed Hg₂SO₄: space group P2/c, 14 atoms in the primitive cell, 16.81 Å³ per atom, 7.02 g/cm³", "Neighbours: Hg has 3 O (1 at 2.19, 1 at 2.58 and 1 at 2.72 Å) and 1 Hg at 2.53 Å [HgO₃, with angles of 69, 76 and 82°; 1 more O at 2.94 Å]. S has 4 O (2 at 1.45 and 2 at 1.51 Å). O1 has 1 S at 1.51 Å and 2 Hg at 2.19 and 2.58 Å. O2 has 1 S at 1.45 Å and 1 Hg at 2.72 Å (S–O–Hg 122°).", "The strongest bonds, judged by their lengths, form chains, and the shortest contact between those is Hg–O at 2.58 Å.", "Formation energy: −1.067 eV per atom, from bcc Hg (space group Im-3m; r²SCANh puts this form 12 meV per atom lower than α-Hg), orthorhombic S₈ (space group Fddd) and O₂ molecules.", "Magnetism: no moments.", "r²SCAN had relaxed the crystal to 16.91 Å³ per atom.", "Band gap (r²SCANh): 3.13 eV, indirect, from the zone-boundary point k = (0.5, 0.5, 0) to the zone-boundary point k = (0.5, 0, 0). The least direct gap is 3.98 eV, at a point near k = (0.5, 0.1, 0). On this structure r²SCAN's gap is 2.46 eV, and its least direct gap is 3.23 eV. Here k is in the reciprocal axes of the conventional cell."]}, "run_times": {"this_calculation": ["r²SCAN single point, 3 runs (14 atoms): from 5 s (30 k-points) to 13 s (168 k-points) on 4 vCPUs (AMD EPYC), summing to 28 s.", "r²SCAN relaxation, 2 runs (14 atoms): 7 s (168 k-points, 2 steps) and 9 s (48 k-points, 8 steps) on 16 vCPUs (AMD EPYC).", "r²SCANh relaxation (14 atoms, 30 k-points, 7 steps): 2.1 min on 16 vCPUs (Intel Xeon).", "r²SCAN single point with band energies (14 atoms, 48 k-points, bands at 94 k-points): 7 s on 16 vCPUs (AMD EPYC).", "r²SCAN single point with band energies (14 atoms, 48 k-points, bands at 28 k-points): 8 s on 4 vCPUs (AMD EPYC).", "r²SCANh single point with band energies (14 atoms, 48 k-points, bands at 2 k-points): 32 s on 16 vCPUs (AMD EPYC).", "Together these used 51 vCPU-minutes."]}}